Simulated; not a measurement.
{"formula": "Ni8IrS8", "space_group": "Fm-3m", "property": "band gap", "method": {"name": "HSE06, without phonons or spin–orbit coupling", "program": "dft", "known_error": "In our tests HSE06 left no gap in two magnets that are measured to have one of about 1 eV or more."}, "notes": ["The calculation keeps the crystal's symmetry, so it could miss a gap that needs orbitals or charges to order, or atoms to pair.", "An atomic sphere holds only a third to three quarters of a 4d or 5d ion's spin."], "caution": "Some of these results are doubtful; see the notes after them.", "structure": {"cell": {"a": 9.971}, "sites": [["Ni", "32f", 0.3731, 0.3731, 0.3731], ["Ir", "4a", 0, 0, 0], ["S", "8c", 0.25, 0.25, 0.25], ["S", "24e", 0.2409, 0, 0]], "relaxed_in": "r²SCAN", "starting_structure": "a guess, made by putting other elements into another crystal's structure, and relaxing or resizing it with learned potentials"}, "values": {"band_gap_eV": 0.0, "sizes_of_the_largest_moments_within_atomic_spheres_μB": {"Ni": 1.24, "S": 0.25, "Ir": 0.18}}, "ground_state": {"method": "r²SCAN", "program": "dft", "energy_above_hull_meV_per_atom": 0, "band_gap_eV": 0.0, "band_gap_with_spin_orbit_eV": 0.0, "magnetic_order": "ferromagnetic", "kind_of_order_is_decided_in_this_method": false}, "notes_on_the_results": {"notes": ["It isn't counted as a half-metal in HSE06: the minority spin has a gap of 1.13 eV, but the Fermi level lies at or beyond its upper edge.", "The moments change markedly in HSE06: one on Ni is 1.24 μB, against 0.36 μB in r²SCAN.", "HSE06's run for the gap ends with other moments than the ground state's: the net moment per formula unit goes from 3.64 to 12.90 μB.", "The remaining notes are on the crystal's structure and ground state.", "The magnetic order is undecided, since the lowest states are too close to rank with confidence. DFT often gives a metal weak moments that the real one lacks, so this one's may not be real."]}, "run_times": {"this_property": ["HSE06 single point with band energies (17 atoms, 4×4×4 k-mesh, bands at 3 k-points, spin-polarised): 69 s on 16 vCPUs (AMD EPYC).", "PBEsol+U single point (17 atoms, 2×2×2 k-mesh, spin-polarised): 7 s on 4 vCPUs (AMD EPYC).", "HSE06 single point (17 atoms, 4×4×4 k-mesh, spin-polarised): 58 s on 16 vCPUs (AMD EPYC).", "Together these used 34 vCPU-minutes."]}}